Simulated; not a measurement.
{"formula": "Ba2Pt4ZnAs3", "space_group": "P-4m2", "property": "optical response and colour of a metal", "method": {"name": "r²SCAN", "program": "dft", "known_error": "In our tests on 21 metals, its reflectance near 633 nm missed the measured one by 4 percentage points in the median, but by 19 to 28 in copper, TiN and AuAl₂, and in an earlier test by 38 in VN."}, "notes": ["The spectrum is that of independent particles, without local fields or spin–orbit coupling. The free electrons' damping isn't calculated, but taken as 0.1 eV. The transitions between bands are smeared by 0.1 eV, and their lifetimes, which would smooth peaks and dips, are left out.", "A reflectance is a flat surface's at normal incidence, and the colour is that of its mirror reflection in daylight. They and ε are means over polarisations. The film is free-standing and has that mean ε, and the sunlight is AM1.5G. The sphere is far smaller than the wavelength, and a value for a range is a mean over photon energy. The dip is the lowest clear local minimum from 390 to 750 nm, and its place is only rough.", "The lowest plasmon is taken as the first energy at which ε₁ rises through zero with an ε₂ under 2, or under 5 if that zero is sharp. The strongest peak of energy loss can lie far higher. Over 8 eV ε₁ often grazes zero, so the plasmon can be many eV wide, and another zero could have counted. Its energy hasn't been tested against measurement."], "structure": {"cell": {"a": 4.533, "c": 10.156}, "sites": [["Ba", "2g", 0, 0.5, 0.2532], ["Pt", "1a", 0, 0, 0], ["Pt", "1b", 0.5, 0.5, 0], ["Pt", "2g", 0, 0.5, 0.6157], ["Zn", "1c", 0.5, 0.5, 0.5], ["As", "1d", 0, 0, 0.5], ["As", "2g", 0, 0.5, 0.8767]], "relaxed_in": "r²SCAN", "starting_structure": "a calculated one from the Alexandria database"}, "values": {"unscreened_plasma_energy_of_free_electrons_eV": 3.99, "least_unscreened_plasma_energy_over_polarisations_eV": 3.15, "polarisation_of_plasmon_and_onset": "across c", "lowest_plasmon_eV": 12.7, "interband_onset_eV": null, "reflectance_percent": {"450 nm": 34, "550 nm": 49, "633 nm": 50, "650 nm": 50}, "permittivity_at_633_nm": {"ε1": 0.19, "ε2": 14}, "dip_in_reflectance": {"wavelength_nm": 440, "reflectance_percent": 34}, "interband_ε2": {"0.5 eV": 43, "0.75 eV": 20, "1 eV": 17, "1.25 eV": 15, "1.5 eV": 16, "2 eV": 14, "3 eV": 11, "5 eV": 6.2}, "colour_CIELAB": {"L*": 75, "a*": -4, "b*": 12, "C*": 13}, "sunlight_absorbed_by_an_opaque_piece_percent": 48, "daylight_through_a_10_nm_film_percent": 33, "width_of_hyperbolic_range_eV": 0.0, "absorption_of_a_small_sphere_in_water_um2_per_um3": {"400 to 700 nm": 20, "700 to 1350 nm": 7.9}, "mean_interband_ε2_from_800_to_2500_nm": 20}, "ground_state": {"method": "r²SCAN", "program": "dft", "energy_above_hull_meV_per_atom": 105, "magnetic_order": "none"}, "notes_on_the_results": {"notes": ["The free electrons' plasma energy is 3.99 eV (4.4 across c and 3.2 along c). The plasmon is given for light polarised across c, where the crystal conducts best. That polarisation's ε₁ first rises through zero at 1.23 eV, but with an ε₂ of 15 that is too damped to count as a plasmon. The lowest zero that is sharp, or has little loss, is the plasmon at 12.70 eV. By axis, the lowest plasmons are: none under 8 eV (a zero at 1.23 eV is too damped) across c and 2.59 eV (a zero at 1.25 eV is too damped) along c.", "For light polarised across c, the ε₂ of the transitions between bands is already over 1 at 0.3 eV, the lowest energy that is looked at, so no onset is given. A clear window, in which it stays under 1 just above the plasmon, is looked for only where the plasmon lies under 5 eV.", "At 633 nm, by axis, ε is 4.4 + 14i across c and −8.1 + 15i along c. Depending on the polarisation, it reflects 43% across c and 62% along c, a contrast of 19 points.", "Between 0.5 and 5 eV, a small sphere of it in water absorbs with its most prominent peak at 2.56 eV, where its cross-section for each volume is 27 μm² per μm³ and ε is −0.53 + 4.5i for the polarisation that absorbs most. By 5 eV that cross-section has risen further, to 47. The sphere's plasmon needs ε₁ near −3.5 and a small ε₂.", "From 6.74 eV to 7.75 eV, ε₁ is negative for one polarisation and positive for another, and that is the widest of several such stretches. But to count as hyperbolic it has to be larger in size than ε₂ in both, and no such range is 0.05 eV wide. Within that stretch it comes nearest at 7.68 eV, where ε is −0.55 + 6.3i across c and 0.78 + 7.9i along c."]}, "run_times": {"this_property": ["r²SCAN single point with independent-particle optics (10 atoms, 294 k-points, 147-point k-mesh for the optics, 167 bands, k·p interpolation between the k-points): 2.6 min on 4 vCPUs (Intel Xeon)."]}}